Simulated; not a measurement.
{"formula": "RbInBr6", "space_group": "P1", "property": "band gap", "method": {"name": "HSE06, without phonons or spin–orbit coupling, but for the values that name the coupling", "program": "dft", "known_error": "In our tests on 31 oxides and halides of Zn, Cd, Ga, In, Ge, Sn or Sb, HSE06's gap was nearly always narrower than the measured one, by 0.55 eV on average."}, "notes": ["HSE06's band edges were sought on its k-mesh, at points where the ground state's bands lie at or near their edges, and where its own levels pointed to a narrower gap. So a place that symmetry doesn't fix is usually taken from those bands, and is only rough.", "Coordinates of k are in the reciprocal axes of the conventional cell."], "caution": "The crystal's structure or ground state is in some doubt; see the notes after the results.", "structure": {"cell": {"a": 5.562, "b": 6.77, "c": 8.461, "alpha": 93.93, "beta": 73.07, "gamma": 71.31}, "sites": [["Rb", "1a", 0, 0, 0], ["In", "1a", -0.0369, 0.1564, 0.5089], ["Br", "1a", 0.0873, 0.3529, 0.7205], ["Br", "1a", 0.1015, 0.4984, 0.1534], ["Br", "1a", 0.3849, 0.9462, 0.2663], ["Br", "1a", 0.5221, 0.4718, 0.9533], ["Br", "1a", 0.7776, 0.9003, 0.6569], ["Br", "1a", 0.6404, 0.4134, 0.3962]], "relaxed_in": "r²SCAN+rVV10", "starting_structure": "a calculated one from the Open Quantum Materials Database"}, "values": {"band_gap_eV": 3.21, "gap_type": "indirect, but nearly direct", "valence_top_at": "zone-boundary point k = (0.5, 0.5, 0.5)", "conduction_bottom_at": "near k = (0.22, 0.12, −0.08)", "least_direct_gap_eV": 3.24, "least_direct_gap_at": "zone-boundary point k = (0.5, 0.5, 0.5)", "band_gap_with_spin_orbit_eV": 3.11}, "ground_state": {"method": "r²SCAN+rVV10", "program": "dft", "energy_above_hull_meV_per_atom": 44, "band_gap_eV": 2.47, "magnetic_order": "none"}, "notes_on_the_results": {"notes": ["The gap with spin–orbit coupling is HSE06's, less the 0.10 eV that the coupling takes from the gap in r²SCAN on this structure.", "The remaining notes are on the crystal's structure and ground state.", "The crystal's relaxation moved far from the starting structure."]}, "run_times": {"this_property": ["HSE06 single point with band energies (8 atoms, 40 k-points, bands at 8 k-points): 19 s on 16 vCPUs (Intel Xeon).", "r²SCAN single point (8 atoms, 40 k-points): 10 s on 4 vCPUs (Intel Xeon).", "r²SCAN single point (8 atoms, 140 k-points): 8 s on 16 vCPUs (Intel Xeon).", "r²SCAN single point with band energies (8 atoms, 40 k-points, bands at 130 k-points): 9 s on 16 vCPUs (Intel Xeon).", "r²SCAN single point with band energies, 3 runs (8 atoms, 40 k-points): from 14 s (bands at 15 k-points) to 20 s (bands at 30 k-points) on 4 vCPUs (Intel Xeon), summing to 52 s.", "r²SCAN+SOC single point with band energies (8 atoms, 40 k-points, with a search for the band edges over many further k-points): 55 s on 16 vCPUs (Intel Xeon).", "Together these used 28 vCPU-minutes.", "Of these, the runs added for a study of the band edges with spin–orbit coupling (methods run: r²SCAN, r²SCAN+SOC) used 23 vCPU-minutes.", "A calculation may also rest on runs that weren't added for it."]}}